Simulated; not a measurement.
{"pair": "Ge–Br", "atomic_numbers": [32, 35], "series": ["Short-range repulsion between Ge and another atom", "Short-range repulsion between Br and another atom"], "about": "The energy of two neutral atoms as they're pushed together, over that of the separate atoms in the same method. It sets how an ion scatters and slows in plasma etching, sputtering and implantation. Each value is that of the lowest electronic state found with the nuclei at rest. A real collision can be too fast to stay in that state, and can eject electrons, and in a solid the neighbours change the last few eV.", "method": "All-electron calculations in PySCF, spin-unrestricted, with scalar relativity (spin-free X2C), Gaussian nuclei, density fitting and no spin–orbit coupling. The basis is Dyall's uncontracted all-electron triple-zeta one, to which we added even-tempered diffuse functions, and d and f functions in its gaps. It has no counterpoise correction. Of the functionals, r²SCAN is the main one, and only ωB97M-V has a term for dispersion.", "search": "At each distance r²SCAN searched the spins and the numbers of filled σ, π, δ and φ orbitals, in the like double-zeta basis, with real orbitals and the symmetry C2v. It moved one electron at a time, tried the neighbouring distances' configurations and orbitals, and tried opposite spins on the two atoms. The other methods ranked up to twelve of its configurations within 2 eV of its lowest, in that basis. Its own lowest few and each of theirs were then run in the triple-zeta basis, where each method gives its lowest. They all start from r²SCAN's orbitals, so they can miss a state that it puts higher or lacks, as where Hartree–Fock would part the two spins further, or slide into another of the same symmetry. No solution's stability was tested, so one may be a saddle point, and too high. For each free atom, up to eight within 2 eV were run in every method. A d-block atom was also run from every high-spin filling of its s and d orbitals, and of their hybrids. Under about 100 eV, Hartree–Fock then made a like search of its own for the pair, and gives the lower of its two results. MP2 and CCSD(T) weren't run on that search's states.", "correlated_methods": "CCSD(T) is unrestricted MP2 in the triple-zeta basis, plus the difference between CCSD(T) and MP2 in the double-zeta one, without its highest empty orbitals. For the pair it's the lowest over the configurations that are lowest in r²SCAN, ωB97M-V or MP2. A run with an amplitude over 0.6 has broken down, and isn't counted, for the pair or for an atom. CCSD(T) also needs the same Hartree–Fock determinant in both bases. So under 100 eV it isn't given where a jump in the difference between their MP2 correlation energies suggests otherwise, as at about 0.2% of points. MP2 and CCSD(T) correlate the outer 31 of the 67 electrons, and are given only at distances where a gap still lies between those and the rest. In MP2 tests of four heavy pairs that freeze shallow shells, that raised the repulsion by up to 4% at 20 to 110 eV, and by up to 16% at a few eV.", "formulas": "ZBL, Kr–C and Molière aren't calculations of this pair. They're the general screened Coulomb formulas that simulators of sputtering and implantation use, with the last two on Firsov's screening length, as in SDTrimSP's manual (Mutzke et al., report IPP 2019-02).", "numerical_checks": "A sample of 89 pairs was searched again, about twice as widely. Atoms with open d shells are the hardest to search, and there is one such atom in 39 of those pairs, and two in 14. Of the sample's 1845 distances, the second search was over 0.05 eV lower at 5 (at worst by 0.08 eV, for Mg–La at 2.2 Å, or 4% of its energy of 2.11 eV), and the first at 4 (at worst by 0.12 eV, for Br–Zr at 2 Å, or 7.1% of its energy of -1.67 eV). At 24 test geometries of 12 pairs, a much finer grid, exact integrals on the same density, and dropping fewer nearly dependent functions each moved r²SCAN's repulsion by at most 0.004 eV, and at most 0.7%.", "lab_check": "This sort of pair hasn't been checked against measurements, which we have only for pairs of noble gases. Pairs of noble gases missed our check against 26 curves of 14 pairs, which were fitted to the scattering of fast beams between 1954 and 1974, and mostly come from one review (Leonas, Sov. Phys. Usp. 15, 266 (1973)). At the middles of those curves, from 0.4 to 78 eV, r²SCAN's closest approach is off by a mean 5.4% (the mark was 5%, the signed mean is +3.7% and the worst 13%), CCSD(T)'s by 5.4% and the ZBL formula's by 9.7%. In its changes between pairs, of a mean 0.61 Å, r²SCAN is off by 21% (the mark was a third), with the right sign in 219 of the 222 over 0.1 Å.", "free_atoms_in_r²SCAN": {"Ge": {"spin": 2, "highest_filled_level_eV": -4.69}, "Br": {"spin": 1, "highest_filled_level_eV": -7.75}}, "energies_eV": [{"distance_Å": 0.25, "r²SCAN": 11325.4, "LDA": 11302.0, "PBE0": 11319.2, "ωB97M-V": 11325.4, "Hartree–Fock": 11331.2, "MP2": 11332.3, "CCSD(T)": 11332.4, "ZBL": 11470.1, "Kr–C": 11254.6, "Molière": 11293.9}, {"distance_Å": 0.3, "r²SCAN": 7341.4, "LDA": 7323.6, "PBE0": 7336.8, "ωB97M-V": 7341.8, "Hartree–Fock": 7346.6, "ZBL": 7417.8, "Kr–C": 7324.7, "Molière": 7621.5}, {"distance_Å": 0.35, "r²SCAN": 4884.1, "LDA": 4870.7, "PBE0": 4881.1, "ωB97M-V": 4885.2, "Hartree–Fock": 4888.2, "ZBL": 5008.7, "Kr–C": 4965.1, "Molière": 5381.8}, {"distance_Å": 0.4, "r²SCAN": 3410.8, "LDA": 3399.2, "PBE0": 3409.3, "ωB97M-V": 3412.7, "Hartree–Fock": 3418.8, "ZBL": 3498.0, "Kr–C": 3472.0, "Molière": 3923.1}, {"distance_Å": 0.45, "r²SCAN": 2440.2, "LDA": 2429.3, "PBE0": 2439.2, "ωB97M-V": 2442.1, "Hartree–Fock": 2450.1, "ZBL": 2510.0, "Kr–C": 2489.4, "Molière": 2925.9}, {"distance_Å": 0.5, "r²SCAN": 1777.0, "LDA": 1767.6, "PBE0": 1775.4, "ωB97M-V": 1778.1, "Hartree–Fock": 1782.4, "ZBL": 1841.3, "Kr–C": 1822.3, "Molière": 2219.4}, {"distance_Å": 0.6, "r²SCAN": 1013.2, "LDA": 1007.0, "PBE0": 1012.6, "ωB97M-V": 1014.8, "Hartree–Fock": 1017.8, "MP2": 1016.3, "CCSD(T)": 1016.4, "ZBL": 1043.8, "Kr–C": 1026.7, "Molière": 1323.3}, {"distance_Å": 0.7, "r²SCAN": 567.5, "LDA": 562.9, "PBE0": 567.4, "ωB97M-V": 568.7, "Hartree–Fock": 571.0, "MP2": 567.4, "CCSD(T)": 568.0, "ZBL": 623.4, "Kr–C": 609.3, "Molière": 815.2}, {"distance_Å": 0.8, "r²SCAN": 325.8, "LDA": 322.3, "PBE0": 325.9, "ωB97M-V": 326.8, "Hartree–Fock": 328.5, "MP2": 325.1, "CCSD(T)": 325.7, "ZBL": 387.1, "Kr–C": 376.0, "Molière": 513.5}, {"distance_Å": 0.9, "r²SCAN": 197.4, "LDA": 194.6, "PBE0": 197.7, "ωB97M-V": 198.4, "Hartree–Fock": 200.1, "MP2": 196.7, "CCSD(T)": 197.3, "ZBL": 247.7, "Kr–C": 238.9, "Molière": 328.8}, {"distance_Å": 1.0, "r²SCAN": 124.8, "LDA": 122.4, "PBE0": 125.1, "ωB97M-V": 125.7, "Hartree–Fock": 127.7, "MP2": 124.3, "CCSD(T)": 124.9, "ZBL": 162.5, "Kr–C": 155.2, "Molière": 213.2}, {"distance_Å": 1.1, "r²SCAN": 80.76, "LDA": 78.62, "PBE0": 81.08, "ωB97M-V": 81.49, "Hartree–Fock": 83.74, "MP2": 80.31, "CCSD(T)": 80.99, "ZBL": 108.9, "Kr–C": 102.6, "Molière": 139.7}, {"distance_Å": 1.2, "r²SCAN": 52.42, "LDA": 50.49, "PBE0": 52.7, "ωB97M-V": 53.03, "Hartree–Fock": 55.35, "MP2": 52.04, "CCSD(T)": 52.72, "ZBL": 74.31, "Kr–C": 68.69, "Molière": 92.27}, {"distance_Å": 1.3, "r²SCAN": 33.52, "LDA": 31.79, "PBE0": 33.77, "ωB97M-V": 34.02, "Hartree–Fock": 36.29, "MP2": 33.21, "CCSD(T)": 33.84, "ZBL": 51.59, "Kr–C": 46.47, "Molière": 61.38}, {"distance_Å": 1.4, "r²SCAN": 20.74, "LDA": 19.21, "PBE0": 20.95, "ωB97M-V": 21.16, "Hartree–Fock": 23.29, "MP2": 20.5, "CCSD(T)": 21.06, "ZBL": 36.38, "Kr–C": 31.7, "Molière": 41.07}, {"distance_Å": 1.5, "r²SCAN": 12.09, "LDA": 10.75, "PBE0": 12.28, "ωB97M-V": 12.45, "Hartree–Fock": 14.41, "MP2": 11.92, "CCSD(T)": 12.4, "ZBL": 26.02, "Kr–C": 21.77, "Molière": 27.62}, {"distance_Å": 1.6, "r²SCAN": 6.278, "LDA": 5.097, "PBE0": 6.448, "ωB97M-V": 6.593, "Hartree–Fock": 8.38, "MP2": 6.165, "CCSD(T)": 6.581, "ZBL": 18.85, "Kr–C": 15.03, "Molière": 18.66}, {"distance_Å": 1.8, "r²SCAN": -0.137, "LDA": -1.087, "PBE0": 0.004, "ωB97M-V": 0.121, "Hartree–Fock": 1.656, "MP2": -0.139, "CCSD(T)": 0.161, "ZBL": 10.25, "Kr–C": 7.26, "Molière": 8.615}, {"distance_Å": 2.0, "r²SCAN": -2.78, "LDA": -3.592, "PBE0": -2.658, "ωB97M-V": -2.549, "Hartree–Fock": -1.17, "MP2": -2.697, "CCSD(T)": -2.475, "ZBL": 5.797, "Kr–C": 3.556, "Molière": 4.027}], "closest_approach": {"about": "The turning point of a head-on collision with that energy in the centre-of-mass frame, by interpolating each method's energies.", "values": [{"energy_eV": 1, "distance_Å": {"r²SCAN": 1.749, "LDA": 1.711, "PBE0": 1.755, "ωB97M-V": 1.76, "Hartree–Fock": 1.832, "MP2": 1.748, "CCSD(T)": 1.761, "ZBL": 2.687, "Kr–C": 2.363, "Molière": 2.373}, "formulas'_errors_in_%_of_r²SCAN's_distance": {"ZBL": 53.6, "Kr–C": 35.1, "Molière": 35.7}, "of_the_methods_but_Hartree–Fock": {"spread_in_%_of_r²SCAN's_distance": 2.9, "against_ZBL": "all stop the atoms closer together"}}, {"energy_eV": 3, "distance_Å": {"r²SCAN": 1.681, "LDA": 1.651, "PBE0": 1.685, "ωB97M-V": 1.689, "Hartree–Fock": 1.745, "MP2": 1.679, "CCSD(T)": 1.69, "ZBL": 2.246, "Kr–C": 2.048, "Molière": 2.078}, "formulas'_errors_in_%_of_r²SCAN's_distance": {"ZBL": 33.6, "Kr–C": 21.9, "Molière": 23.6}, "of_the_methods_but_Hartree–Fock": {"spread_in_%_of_r²SCAN's_distance": 2.3, "against_ZBL": "all stop the atoms closer together"}}, {"energy_eV": 10, "distance_Å": {"r²SCAN": 1.532, "LDA": 1.511, "PBE0": 1.535, "ωB97M-V": 1.537, "Hartree–Fock": 1.569, "MP2": 1.529, "CCSD(T)": 1.537, "ZBL": 1.808, "Kr–C": 1.711, "Molière": 1.761}, "formulas'_errors_in_%_of_r²SCAN's_distance": {"ZBL": 18.1, "Kr–C": 11.7, "Molière": 15.0}, "of_the_methods_but_Hartree–Fock": {"spread_in_%_of_r²SCAN's_distance": 1.7, "against_ZBL": "all stop the atoms closer together"}}, {"energy_eV": 30, "distance_Å": {"r²SCAN": 1.324, "LDA": 1.312, "PBE0": 1.326, "ωB97M-V": 1.327, "Hartree–Fock": 1.344, "MP2": 1.322, "CCSD(T)": 1.326, "ZBL": 1.457, "Kr–C": 1.415, "Molière": 1.479}, "formulas'_errors_in_%_of_r²SCAN's_distance": {"ZBL": 10.1, "Kr–C": 6.8, "Molière": 11.7}, "of_the_methods_but_Hartree–Fock": {"spread_in_%_of_r²SCAN's_distance": 1.2, "against_ZBL": "all stop the atoms closer together"}}, {"energy_eV": 100, "distance_Å": {"r²SCAN": 1.051, "LDA": 1.045, "PBE0": 1.051, "ωB97M-V": 1.052, "Hartree–Fock": 1.057, "MP2": 1.049, "CCSD(T)": 1.051, "ZBL": 1.122, "Kr–C": 1.106, "Molière": 1.18}, "formulas'_errors_in_%_of_r²SCAN's_distance": {"ZBL": 6.8, "Kr–C": 5.3, "Molière": 12.4}, "of_the_methods_but_Hartree–Fock": {"spread_in_%_of_r²SCAN's_distance": 0.7, "against_ZBL": "all stop the atoms closer together"}}, {"energy_eV": 300, "distance_Å": {"r²SCAN": 0.816, "LDA": 0.814, "PBE0": 0.816, "ωB97M-V": 0.816, "Hartree–Fock": 0.818, "MP2": 0.815, "CCSD(T)": 0.816, "ZBL": 0.856, "Kr–C": 0.849, "Molière": 0.921}, "formulas'_errors_in_%_of_r²SCAN's_distance": {"ZBL": 5.0, "Kr–C": 4.1, "Molière": 12.9}, "of_the_methods_but_Hartree–Fock": {"spread_in_%_of_r²SCAN's_distance": 0.3, "against_ZBL": "all stop the atoms closer together"}}, {"energy_eV": 1000, "distance_Å": {"r²SCAN": 0.602, "LDA": 0.601, "PBE0": 0.602, "ωB97M-V": 0.603, "Hartree–Fock": 0.603, "MP2": 0.603, "CCSD(T)": 0.603, "ZBL": 0.608, "Kr–C": 0.605, "Molière": 0.657}, "formulas'_errors_in_%_of_r²SCAN's_distance": {"ZBL": 0.9, "Kr–C": 0.4, "Molière": 9.1}, "of_the_methods_but_Hartree–Fock": {"spread_in_%_of_r²SCAN's_distance": 0.3, "against_ZBL": "all stop the atoms closer together"}}, {"energy_eV": 3000, "distance_Å": {"r²SCAN": 0.4188, "LDA": 0.4182, "PBE0": 0.4187, "ωB97M-V": 0.4189, "Hartree–Fock": 0.4193, "ZBL": 0.4227, "Kr–C": 0.4215, "Molière": 0.4456}, "formulas'_errors_in_%_of_r²SCAN's_distance": {"ZBL": 0.9, "Kr–C": 0.7, "Molière": 6.4}, "of_the_methods_but_Hartree–Fock": {"spread_in_%_of_r²SCAN's_distance": 0.2, "against_ZBL": "all stop the atoms closer together"}}]}, "momentum_transfer_cross_section": {"about": "The classical scattering integral of 1 − cos θ over the impact area, at that energy in the centre-of-mass frame, by our own quadrature. A calculated curve counts only where it's positive, so the pair's attraction is left out. The nuclear stopping is the energy that the moving atom loses to one at rest, integrated over the impact area, and so is that area times half its loss in a head-on collision. It's for the elements' mean masses, and leaves out electronic stopping.", "values": [{"energy_eV": 100, "area_Å²": {"r²SCAN": 4.08, "LDA": 4.03, "PBE0": 4.09, "ωB97M-V": 4.09, "Hartree–Fock": 4.15, "MP2": 4.07, "CCSD(T)": 4.08, "ZBL": 4.63, "Kr–C": 4.48, "Molière": 5.03}, "formulas'_errors_in_%_of_r²SCAN's_area": {"ZBL": 13.6, "Kr–C": 9.8, "Molière": 23.3}, "nuclear_stopping": {"Ge on Br": {"energy_in_the_laboratory_eV": 191, "eV_Å²": {"r²SCAN": 388.0, "ZBL": 441.0}}, "Br on Ge": {"energy_in_the_laboratory_eV": 210, "eV_Å²": {"r²SCAN": 427.0, "ZBL": 485.0}}}}, {"energy_eV": 300, "area_Å²": {"r²SCAN": 2.5, "LDA": 2.48, "PBE0": 2.5, "ωB97M-V": 2.5, "Hartree–Fock": 2.51, "MP2": 2.49, "CCSD(T)": 2.5, "ZBL": 2.77, "Kr–C": 2.72, "Molière": 3.17}, "formulas'_errors_in_%_of_r²SCAN's_area": {"ZBL": 11.0, "Kr–C": 9.0, "Molière": 26.8}, "nuclear_stopping": {"Ge on Br": {"energy_in_the_laboratory_eV": 573, "eV_Å²": {"r²SCAN": 714.0, "ZBL": 792.0}}, "Br on Ge": {"energy_in_the_laboratory_eV": 630, "eV_Å²": {"r²SCAN": 785.0, "ZBL": 871.0}}}}, {"energy_eV": 1000, "area_Å²": {"r²SCAN": 1.39, "LDA": 1.38, "PBE0": 1.39, "ωB97M-V": 1.39, "Hartree–Fock": 1.39, "MP2": 1.39, "CCSD(T)": 1.39, "ZBL": 1.45, "Kr–C": 1.44, "Molière": 1.71}, "formulas'_errors_in_%_of_r²SCAN's_area": {"ZBL": 4.7, "Kr–C": 3.5, "Molière": 22.9}, "nuclear_stopping": {"Ge on Br": {"energy_in_the_laboratory_eV": 1909, "eV_Å²": {"r²SCAN": 1320.0, "ZBL": 1390.0}}, "Br on Ge": {"energy_in_the_laboratory_eV": 2100, "eV_Å²": {"r²SCAN": 1460.0, "ZBL": 1520.0}}}}, {"energy_eV": 3000, "area_Å²": {"r²SCAN": 0.723, "LDA": 0.72, "PBE0": 0.722, "ωB97M-V": 0.723, "Hartree–Fock": 0.724, "ZBL": 0.736, "Kr–C": 0.731, "Molière": 0.844}, "formulas'_errors_in_%_of_r²SCAN's_area": {"ZBL": 1.8, "Kr–C": 1.1, "Molière": 16.8}, "nuclear_stopping": {"Ge on Br": {"energy_in_the_laboratory_eV": 5727, "eV_Å²": {"r²SCAN": 2060.0, "ZBL": 2100.0}}, "Br on Ge": {"energy_in_the_laboratory_eV": 6300, "eV_Å²": {"r²SCAN": 2270.0, "ZBL": 2310.0}}}}]}, "electronic_states": {"about": "In r²SCAN. The screening is the energy as a share of the bare nuclei's repulsion. The spin is the excess of electrons with one spin over those with the other, or 2S. Where S² is well over S(S + 1), the determinant mixes several spin states, and its spin needn't be the true ground state's. Other methods' spins are given where their lowest configuration's differs. A dipole is positive if the second atom's end is. The next configuration's energy is over the lowest's, and is given only where one that was run lies within 1 eV. It has to differ in its numbers of σ, π, δ or φ electrons, or of doubly filled orbitals.", "values": [{"distance_Å": 0.25, "screening": 0.176, "electrons": "27 σ, 28 π, 12 δ", "spin": 1, "S²": 0.75, "highest_filled_level_eV": -2.89, "dipole_D": -0.5, "next_configuration_eV": 0.51, "starts_tried": 6}, {"distance_Å": 0.3, "screening": 0.137, "electrons": "28 σ, 27 π, 12 δ", "spin": 1, "S²": 0.75, "highest_filled_level_eV": -2.21, "dipole_D": 3.37, "starts_tried": 14}, {"distance_Å": 0.35, "screening": 0.106, "electrons": "28 σ, 27 π, 12 δ", "spin": 1, "S²": 0.75, "highest_filled_level_eV": -3.07, "dipole_D": 3.0, "starts_tried": 13}, {"distance_Å": 0.4, "screening": 0.0846, "electrons": "28 σ, 27 π, 12 δ", "spin": 1, "S²": 0.75, "highest_filled_level_eV": -5.55, "dipole_D": 2.38, "next_configuration_eV": 0.71, "starts_tried": 9}, {"distance_Å": 0.45, "screening": 0.0681, "electrons": "28 σ, 28 π, 11 δ", "spin": 1, "S²": 0.75, "highest_filled_level_eV": -3.79, "dipole_D": 1.42, "starts_tried": 17}, {"distance_Å": 0.5, "screening": 0.0551, "electrons": "28 σ, 28 π, 11 δ", "spin": 1, "S²": 0.75, "highest_filled_level_eV": -2.73, "dipole_D": 0.87, "next_configuration_eV": 0.7, "starts_tried": 21}, {"distance_Å": 0.6, "screening": 0.0377, "electrons": "28 σ, 30 π, 9 δ", "spin": 3, "S²": 3.76, "highest_filled_level_eV": -3.4, "dipole_D": 1.38, "next_configuration_eV": 0.6, "starts_tried": 18}, {"distance_Å": 0.7, "screening": 0.0246, "electrons": "30 σ, 29 π, 8 δ", "spin": 1, "S²": 0.78, "highest_filled_level_eV": -2.3, "dipole_D": 1.95, "next_configuration_eV": 0.54, "starts_tried": 18}, {"distance_Å": 0.8, "screening": 0.0162, "electrons": "30 σ, 29 π, 8 δ", "spin": 1, "S²": 0.77, "highest_filled_level_eV": -2.23, "dipole_D": 2.21, "starts_tried": 16}, {"distance_Å": 0.9, "screening": 0.011, "electrons": "30 σ, 29 π, 8 δ", "spin": 1, "S²": 0.76, "highest_filled_level_eV": -2.24, "dipole_D": 2.48, "starts_tried": 13}, {"distance_Å": 1.0, "screening": 0.00774, "electrons": "30 σ, 29 π, 8 δ", "spin": 1, "S²": 0.76, "highest_filled_level_eV": -2.3, "dipole_D": 2.67, "starts_tried": 11}, {"distance_Å": 1.1, "screening": 0.00551, "electrons": "30 σ, 29 π, 8 δ", "spin": 1, "S²": 0.76, "highest_filled_level_eV": -2.38, "dipole_D": 2.81, "starts_tried": 11}, {"distance_Å": 1.2, "screening": 0.0039, "electrons": "30 σ, 29 π, 8 δ", "spin": 1, "S²": 0.76, "highest_filled_level_eV": -2.48, "dipole_D": 2.88, "starts_tried": 11}, {"distance_Å": 1.3, "screening": 0.0027, "electrons": "30 σ, 29 π, 8 δ", "spin": 1, "S²": 0.76, "highest_filled_level_eV": -2.6, "dipole_D": 2.88, "starts_tried": 8}, {"distance_Å": 1.4, "screening": 0.0018, "electrons": "30 σ, 29 π, 8 δ", "spin": 1, "S²": 0.76, "highest_filled_level_eV": -2.74, "dipole_D": 2.78, "starts_tried": 7}, {"distance_Å": 1.5, "screening": 0.00112, "electrons": "30 σ, 29 π, 8 δ", "spin": 1, "S²": 0.76, "highest_filled_level_eV": -2.9, "dipole_D": 2.58, "starts_tried": 7}, {"distance_Å": 1.6, "screening": 0.000623, "electrons": "30 σ, 29 π, 8 δ", "spin": 1, "S²": 0.76, "highest_filled_level_eV": -3.07, "dipole_D": 2.29, "starts_tried": 7}, {"distance_Å": 1.8, "screening": -1.53e-05, "electrons": "30 σ, 29 π, 8 δ", "spin": 1, "S²": 0.76, "highest_filled_level_eV": -3.45, "dipole_D": 1.46, "starts_tried": 6}, {"distance_Å": 2.0, "screening": -0.000345, "electrons": "30 σ, 29 π, 8 δ", "spin": 1, "S²": 0.76, "highest_filled_level_eV": -3.84, "dipole_D": 0.42, "starts_tried": 6}]}, "convergence_with_the_basis": [{"distance_Å": 0.4, "r²SCAN_eV": {"double_zeta": 3458.1, "triple_zeta": 3410.8, "quadruple_zeta": 3406.5}, "triple_over_quadruple_in_%": 0.1}, {"distance_Å": 0.8, "r²SCAN_eV": {"double_zeta": 327.6, "triple_zeta": 325.8, "quadruple_zeta": 325.2}, "triple_over_quadruple_in_%": 0.2}, {"distance_Å": 1.3, "r²SCAN_eV": {"double_zeta": 33.65, "triple_zeta": 33.52, "quadruple_zeta": 33.42}, "triple_over_quadruple_in_%": 0.3}, {"distance_Å": 1.6, "r²SCAN_eV": {"double_zeta": 6.342, "triple_zeta": 6.278, "quadruple_zeta": 6.249}, "triple_over_quadruple_in_%": 0.5}], "against_VASP": {"about": "How close VASP's PAW files can come. These are other runs than those above: r²SCAN without spin and with Fermi smearing of 0.3 eV, for the pair and its atoms, so that both codes treat spin and occupations alike. The values are free energies. VASP had its PBE-made files, a cubic box of 11 Å and the stated cutoff. Its error is against PySCF with all electrons, and includes those of its frozen cores, its overlapping spheres, its cutoff and its box, and that of PySCF's basis. The box's reached 3.5% in tests with Cs, at 3 eV. VASP's error is given as a percentage only where the all-electron repulsion is over 3 eV. A null is a run that didn't converge or finish, as VASP's may not where its spheres overlap far.", "values": [{"distance_Å": 0.9, "all_electrons_eV": 197.3, "VASP_eV": {"Ge and Br at 400 eV": 167.2, "Ge_d and Br at 400 eV": 201.7, "Ge_sv_GW and Br_GW at 900 eV": 197.0}, "error_in_%": {"Ge and Br at 400 eV": -15.3, "Ge_d and Br at 400 eV": 2.2, "Ge_sv_GW and Br_GW at 900 eV": -0.1}}, {"distance_Å": 1.0, "all_electrons_eV": 124.7, "VASP_eV": {"Ge and Br at 400 eV": 122.8, "Ge_d and Br at 400 eV": 134.1, "Ge_sv_GW and Br_GW at 900 eV": 119.7}, "error_in_%": {"Ge and Br at 400 eV": -1.6, "Ge_d and Br at 400 eV": 7.5, "Ge_sv_GW and Br_GW at 900 eV": -4.0}}, {"distance_Å": 1.1, "all_electrons_eV": 80.69, "VASP_eV": {"Ge and Br at 400 eV": 87.16, "Ge_d and Br at 400 eV": 88.48, "Ge_sv_GW and Br_GW at 900 eV": 74.2}, "error_in_%": {"Ge and Br at 400 eV": 8.0, "Ge_d and Br at 400 eV": 9.7, "Ge_sv_GW and Br_GW at 900 eV": -8.0}}, {"distance_Å": 1.2, "all_electrons_eV": 52.35, "VASP_eV": {"Ge and Br at 400 eV": 59.4, "Ge_d and Br at 400 eV": 57.23, "Ge_sv_GW and Br_GW at 900 eV": 47.26}, "error_in_%": {"Ge and Br at 400 eV": 13.5, "Ge_d and Br at 400 eV": 9.3, "Ge_sv_GW and Br_GW at 900 eV": -9.7}}, {"distance_Å": 1.3, "all_electrons_eV": 33.45, "VASP_eV": {"Ge and Br at 400 eV": 38.69, "Ge_d and Br at 400 eV": 36.07, "Ge_sv_GW and Br_GW at 900 eV": 30.65}, "error_in_%": {"Ge and Br at 400 eV": 15.7, "Ge_d and Br at 400 eV": 7.8, "Ge_sv_GW and Br_GW at 900 eV": -8.4}}, {"distance_Å": 1.4, "all_electrons_eV": 20.67, "VASP_eV": {"Ge and Br at 400 eV": 23.93, "Ge_d and Br at 400 eV": 21.96, "Ge_sv_GW and Br_GW at 900 eV": 19.68}, "error_in_%": {"Ge and Br at 400 eV": 15.8, "Ge_d and Br at 400 eV": 6.2, "Ge_sv_GW and Br_GW at 900 eV": -4.8}}, {"distance_Å": 1.5, "all_electrons_eV": 12.02, "VASP_eV": {"Ge and Br at 400 eV": 13.84, "Ge_d and Br at 400 eV": 12.62, "Ge_sv_GW and Br_GW at 900 eV": 11.98}, "error_in_%": {"Ge and Br at 400 eV": 15.1, "Ge_d and Br at 400 eV": 4.9, "Ge_sv_GW and Br_GW at 900 eV": -0.4}}, {"distance_Å": 1.6, "all_electrons_eV": 6.215, "VASP_eV": {"Ge and Br at 400 eV": 7.178, "Ge_d and Br at 400 eV": 6.468, "Ge_sv_GW and Br_GW at 900 eV": 6.433}, "error_in_%": {"Ge and Br at 400 eV": 15.5, "Ge_d and Br at 400 eV": 4.1, "Ge_sv_GW and Br_GW at 900 eV": 3.5}}, {"distance_Å": 1.8, "all_electrons_eV": -0.179, "VASP_eV": {"Ge and Br at 400 eV": 0.086, "Ge_d and Br at 400 eV": -0.157, "Ge_sv_GW and Br_GW at 900 eV": -0.103}}, {"distance_Å": 2.0, "all_electrons_eV": -2.797, "VASP_eV": {"Ge and Br at 400 eV": -2.737, "Ge_d and Br at 400 eV": -2.803, "Ge_sv_GW and Br_GW at 900 eV": -2.795}}, {"distance_Å": 2.2, "all_electrons_eV": -3.656, "VASP_eV": {"Ge and Br at 400 eV": -3.653, "Ge_d and Br at 400 eV": -3.663, "Ge_sv_GW and Br_GW at 900 eV": -3.665}}]}, "run_times": ["a free atom's levels in PySCF, in r²SCAN and then Hartree–Fock, to choose its frozen core, 2 runs (1 atoms): 3 to 5 s each on 16 vCPUs (AMD EPYC).", "all-electron runs of a free atom in PySCF: a search of its configurations in r²SCAN, and then LDA, PBE0, ωB97M-V, Hartree–Fock, MP2 and CCSD(T), 2 runs (1 atoms): 13 to 18 s each on 16 vCPUs (AMD EPYC).", "all-electron runs of the pair at each distance in PySCF: a search of its configurations in r²SCAN, and then LDA, PBE0, ωB97M-V, Hartree–Fock, MP2 and CCSD(T) (2 atoms): 1,278 s on 32 vCPUs (AMD EPYC).", "a search of the pair's configurations, in all-electron Hartree–Fock in PySCF (2 atoms): 286 s on 16 vCPUs (AMD EPYC).", "all-electron r²SCAN single points without spin in PySCF, of the pair and its atoms (2 atoms): 74 s on 16 vCPUs (AMD EPYC)."]}